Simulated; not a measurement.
{"formula": "AgRhNpO6", "space_group": "P-31c", "property": "magnetic ordering temperature, exchange couplings and magnons", "method": {"name": "r²SCAN linear response, with a classical Monte Carlo", "program": "The DFT code and UppASD 6.0.2", "known_error": "Our tests had too few crystals with such spins to give its error, but a weak ferromagnet's temperature can be over ten times too high."}, "notes": ["These values belong to the calculated collinear order, which may well not be the real one, and another order would have others.", "The spins are turned slightly, with all the electrons free to relax, and the energy is mapped on E = −Σ J e·e over pairs of unit vectors, so a positive J favours parallel spins.", "The response is on a k-mesh of 600 points, with 192 empty bands and a smearing of 0.1 eV.", "The Curie–Weiss temperature is much rougher than an ordering temperature, and can have the wrong sign where couplings compete.", "The remaining notes are on the crystal's structure and ground state.", "A partly filled 5f shell has several states in r²SCAN, and a calculation can end in one that is up to 0.1 eV per atom above the lowest, with another gap and another ranking of the magnetic orders.", "The ground state's moments on neptunium are the spins alone, without the orbital moments that spin–orbit coupling brings. The real moments on neptunium, and their order, may be quite different, or they may vanish.", "r²SCAN puts the filled 5f levels of neptunium too high and the empty ones too low, which can close a gap.", "Without a U, r²SCAN can turn an insulating oxide or halide with moments into a metal.", "r²SCAN can give a metal moments that are too large, or that the real one lacks, and can choose the wrong order."], "caution": "Some of these results are doubtful; see the notes after them.", "values": {"neel_temperature_K": null}, "structure": {"cell": {"a": 5.28, "c": 9.444}, "sites": [["Ag", "2b", 0, 0, 0], ["Rh", "2c", "1/3", "2/3", 0.25], ["Np", "2d", "2/3", "1/3", 0.25], ["O", "12i", 0.0105, 0.3606, 0.1347]], "relaxed_in": "r²SCAN", "starting_structure": "a calculated one from the Alexandria database"}, "ground_state": {"method": "r²SCAN", "program": "dft", "energy_above_hull_meV_per_atom": 61, "magnetic_order": "antiferromagnetic"}, "notes_on_the_results": {"notes": ["Because of the f moments of Np, none of the figures below is given as a value.", "An oxide or a halide without a gap is often a false metal, whose couplings can be far from the real crystal's.", "In this calculation it is a metal. Its spins are Np 1.18 μB, with what they induce around them. The moment on Rh (0.18 μB) counts as induced, and not as a spin. Spin–orbit coupling is left out, and the functional describes the f moments of Np badly, so what follows may be far from the truth.", "The chief couplings in meV, each with the first atom's number of such neighbours and how their spins lie: Np–Np +0.20 (6 at 5.28 Å, parallel), −0.08 (6 at 5.62 Å, opposed), −0.08 (6 at 7.71 Å, opposed), +0.05 (6 at 9.15 Å, parallel), −0.08 (12 at 9.35 Å, opposed), +0.03 (6 at 10.56 Å, parallel).", "All of one atom's couplings add up to: Np +3.43 meV. In such a sum each counts as positive where it favours this order. The model fades them out between 7 and 14 Å, and each sum is of the faded ones, though the chief couplings are given whole. In the model, parallel spins lie 1.8 meV per spin above this order, with the structure held.", "In the model this order is stable against every small turn, so no spiral, canting or other order lies lower.", "In a classical Monte Carlo (UppASD) it orders at 12 K, against 13 K in mean field. Moments this small change their size as they turn, which the model leaves out, so the temperatures may be wrong by a factor of two or more. The Curie–Weiss temperature is −0.36 K.", "Magnons, by UppASD's linear spin-wave theory without anisotropy: their band is 6.5 meV wide, and long waves travel at 2.9 km/s. But the long waves depend too much on distant couplings for that to be given as a value. The higher magnons would be broadened by the electrons' spin flips. The model holds these small moments at a fixed size, so its magnons may be far off."]}, "run_times": {"this_property": ["r²SCAN single point (18 atoms, 75 k-points, spin-polarised, light settings): 81 s on 4 vCPUs (Intel Xeon).", "r²SCAN single point with exchange couplings (18 atoms, 600 k-points, spin-polarised): 40 min on 32 vCPUs (Intel Xeon).", "UppASD, classical Heisenberg Monte Carlo temperature scan with the model's ground state and spin waves (2 spins and 98 couplings per cell, supercells of some thousands of spins): 21 s on 16 vCPUs (AMD EPYC).", "Together these used 22 vCPU-hours."]}}